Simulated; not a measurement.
{"formula": "SrMg2Au2", "space_group": "P4/mmm", "property": "relaxed structure and formation energy", "method": {"name": "r²SCAN", "program": "dft", "known_error": "On alloys and other crystals with few anions or none in our tests, it missed measured formation enthalpies by 0.05 eV per atom and volumes by 1.5% on average. Its competing phases and elements may have used any of our builds. Put on one zero, their energies agreed within 0.13 meV per atom in nine of ten, but about one magnetic run in fifty ended in another state."}, "notes": ["A learned potential took the relaxation's first steps, and DFT finished it. No distortion of lower symmetry was looked for, except any that an order of spins or orbitals brings, so the crystal may be unstable against one.", "The values with spin–orbit coupling rest on a further run, with no atom moved. All the others leave it out.", "The hull is built from a list of measured and predicted phases of these elements, in the same method. Most of those were relaxed by a learned potential and then loosely by DFT, which in a few left the potential's cell as it was.", "In our tests the cohesive energies of 22 transition metals missed by 0.4 eV per atom on average, and a compound carries its elements' errors in proportion.", "The states at the Fermi level are averaged over about 0.1 eV.", "The formation energy is relative to fcc Sr (ferromagnetic in r²SCAN, unlike the real metal; the moments lower that metal by about 8 meV per Sr atom), hcp Mg and fcc Au."], "values": {"formation_energy_eV_per_atom": -0.605, "energy_above_hull_meV_per_atom": 59, "cohesive_energy_eV_per_atom": 3.02, "band_gap_eV": 0.0, "states_at_fermi_level_per_eV_per_atom": 0.52, "unenhanced_sommerfeld_coefficient_mJ_per_K2_per_mol_of_atoms": 1.23, "density_g_per_cm3": 7.42, "volume_Å3_per_atom": 23.72, "magnetic_order": "none", "formation_energy_with_spin_orbit_eV_per_atom": -0.615, "band_gap_with_spin_orbit_eV": 0.0, "states_at_fermi_level_with_spin_orbit_per_eV_per_atom": 0.41, "dimensions_of_bonding": 3, "is_polar": false, "nearest_neighbours_Å": {"Mg–Au": 2.8, "Sr–Au": 3.36}, "neighbours": {"Sr": "8 Au at 3.36 Å and 8 Mg at 3.84 Å", "Mg": "4 Au at 2.80 Å, 4 Mg at 3.05 Å and 4 Sr at 3.84 Å", "Au": "4 Mg at 2.80 Å, 1 Au at 2.80 Å and 4 Sr at 3.36 Å"}, "lowest_mixture_of_other_formulas": [{"formula": "Sr2Mg12Au7", "space_group": "P-6", "share_of_atoms": 0.6, "formation_energy_eV_per_atom": -0.567, "structure_is_from": "Alexandria"}, {"formula": "SrMgAu2", "space_group": "Pnma", "share_of_atoms": 0.229, "formation_energy_eV_per_atom": -0.725, "structure_is_by_analogy": true}, {"formula": "SrAu", "space_group": "P2_1/m", "share_of_atoms": 0.171, "formation_energy_eV_per_atom": -0.822, "structure_is_from": "the Materials Project"}], "energy_above_that_mixture_meV_per_atom": 42}, "structure": {"cell": {"a": 4.318, "c": 6.361}, "sites": [["Sr", "1a", 0, 0, 0], ["Mg", "2e", 0, 0.5, 0.5], ["Au", "2h", 0.5, 0.5, 0.2202]], "relaxed_in": "r²SCAN", "before_relaxation": {"source": "a calculated one from the Alexandria database", "space_group": "P4/mmm", "cell": {"a": 4.403, "c": 6.29}, "sites": [["Sr", "1a", 0, 0, 0], ["Mg", "2e", 0, 0.5, 0.5], ["Au", "2h", 0.5, 0.5, 0.2245]]}}, "notes_on_the_results": {"notes": ["The crystal lies 59 meV per atom above another structure of this formula, one from OQMD in space group I4/mmm. That structure has a formation energy of −0.664 eV per atom and 23.6 Å³ per atom, and is listed with 5 atoms in its primitive cell. On its own mesh of k-points, that structure's gap is zero in r²SCAN.", "No lower state came from starting with parallel spins."]}, "run_times": {"relaxation_and_ground_state": ["The learned potential PET-MAD, first guess at the structure, which DFT may not use (5 atoms): 11 s on 4 vCPUs (AMD EPYC).", "r²SCAN single point, 5 runs (5 atoms): from 8 s (256 k-points, light settings) to 13 s (256 k-points, spin-polarised, light settings) on 4 vCPUs (Intel Xeon), summing to 49 s.", "r²SCAN relaxation (5 atoms, 288 k-points, 5 steps): 23 s on 4 vCPUs (Intel Xeon).", "r²SCAN single point with band energies (5 atoms, 384 k-points, bands at 186 k-points): 14 s on 4 vCPUs (Intel Xeon).", "r²SCAN single point with density of states (5 atoms, 245 k-points, 1,960-point k-mesh for the density of states): 14 s on 4 vCPUs (Intel Xeon).", "r²SCAN+SOC single point with density of states (5 atoms, 245 k-points, 1,960-point k-mesh for the density of states): 11 s on 16 vCPUs (AMD EPYC).", "Together these used 10 vCPU-minutes."]}}